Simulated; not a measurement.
{"formula": "FeRuAl2", "space_group": "P4/mmm", "property": "relaxed structure and formation energy", "method": {"name": "r²SCAN", "program": "dft", "known_error": "On magnetic metals in our tests, it missed measured formation enthalpies by 0.08 eV per atom and volumes by 2% on average. Its competing phases and elements may have used any of our builds. Put on one zero, their energies agreed within 0.13 meV per atom in nine of ten, but about one magnetic run in fifty ended in another state."}, "notes": ["A learned potential took the relaxation's first steps, and DFT finished it. No distortion of lower symmetry was looked for, except any that an order of spins or orbitals brings, so the crystal may be unstable against one.", "The hull is built from a list of measured and predicted phases of these elements, in the same method. Most of those were relaxed by a learned potential and then loosely by DFT, which in a few left the potential's cell as it was.", "In our tests the cohesive energies of 22 transition metals missed by 0.4 eV per atom on average, and a compound carries its elements' errors in proportion.", "The states at the Fermi level are averaged over about 0.1 eV.", "The formation energy is relative to ferromagnetic bcc Fe, hcp Ru and fcc Al.", "r²SCAN puts the magnetic metals Cr, Fe and Co too low in energy beside many of their compounds, so one that has been made can seem unstable, most of all where that element is among its competing phases. In our tests, the formation energies of CoSb, Co₂P, Zr₂Co, HfCo₂, FeGe, FeSi and Cr₃Si lay about 0.1 to 0.2 eV per atom above measured ones, but those of Pt's alloys with Cr or Fe (CrPt₃, FePt, FePt₃ and Fe₃Pt) lay about as far below.", "r²SCAN can give a metal moments that are too large, or that the real one lacks, and can choose the wrong order."], "caution": "Some of these results are doubtful; see the notes after them.", "structure": {"cell": {"a": 4.193, "c": 2.931}, "sites": [["Fe", "1a", 0, 0, 0], ["Ru", "1c", 0.5, 0.5, 0], ["Al", "2e", 0, 0.5, 0.5]], "relaxed_in": "r²SCAN", "before_relaxation": {"source": "a calculated one from the Alexandria database", "space_group": "P4/mmm", "cell": {"a": 4.173, "c": 2.979}, "sites": [["Fe", "1a", 0, 0, 0], ["Ru", "1c", 0.5, 0.5, 0], ["Al", "2e", 0, 0.5, 0.5]]}}, "values": {"formation_energy_eV_per_atom": -0.47, "energy_above_hull_meV_per_atom": 109, "cohesive_energy_eV_per_atom": 5.01, "band_gap_eV": 0.0, "states_at_fermi_level_per_eV_per_atom": 0.46, "unenhanced_sommerfeld_coefficient_mJ_per_K2_per_mol_of_atoms": 1.09, "density_g_per_cm3": 6.79, "volume_Å3_per_atom": 12.88, "magnetic_order": "antiferromagnetic", "kind_of_order_is_decided_in_this_method": true, "net_moment_μB_per_formula_unit": 0.0, "dimensions_of_bonding": 3, "is_polar": false, "nearest_neighbours_Å": {"Fe–Al": 2.56, "Ru–Al": 2.56}, "neighbours": {"Fe": "8 Al at 2.56 Å, 2 Fe at 2.93 Å and 4 Ru at 2.96 Å", "Ru": "8 Al at 2.56 Å, 2 Ru at 2.93 Å and 4 Fe at 2.96 Å", "Al": "4 Fe at 2.56 Å, 4 Ru at 2.56 Å and 6 Al (2 at 2.93 and 4 at 2.96 Å)"}, "lowest_mixture_of_other_formulas": [{"formula": "RuAl2", "space_group": "Fddd", "share_of_atoms": 0.45, "formation_energy_eV_per_atom": -0.769, "structure_is_from": "the Materials Project"}, {"formula": "Fe5Al", "space_group": "C2/m", "share_of_atoms": 0.3, "formation_energy_eV_per_atom": -0.138, "structure_is_by_analogy": true}, {"formula": "Ru2Al3", "space_group": "I4/mmm", "share_of_atoms": 0.25, "formation_energy_eV_per_atom": -0.766, "structure_is_from": "the Materials Project"}], "energy_above_that_mixture_meV_per_atom": 109}, "notes_on_the_results": {"notes": ["Another structure of this formula, one built by analogy with a form of NiRuAl₂, in space group I4/mmm, is level with the crystal, and has nearly the same volume.", "In its magnetic order, a distortion strains the crystal by up to 0.3%, which is averaged out in the structure that is given."]}, "run_times": {"relaxation_and_ground_state": ["The learned potential PET-OMat, first guess at the structure, which DFT may not use (4 atoms): 12 s on 4 vCPUs (AMD EPYC).", "r²SCAN single point, 17 runs: from 5 s (4 atoms, 882 k-points, light settings) to 21 s (8 atoms, 864 k-points, spin-polarised) on 4 vCPUs (AMD EPYC), summing to 2.9 min.", "r²SCAN single point, 2 runs (spin-polarised): 9 s (8 atoms, 840 k-points) and 11 s (16 atoms, 256 k-points, light settings) on 16 vCPUs (AMD EPYC).", "r²SCAN relaxation (4 atoms, 784 k-points, spin-polarised, 6 steps): 16 s on 4 vCPUs (AMD EPYC).", "r²SCAN relaxation, 5 runs (spin-polarised): from 9 s (8 atoms, 392 k-points, 6 steps) to 17 s (4 atoms, 3,872 k-points, 6 steps) on 16 vCPUs (AMD EPYC), summing to 60 s.", "r²SCAN single point, 2 runs (8 atoms, spin-polarised, light settings): 17 s (8×8×8 k-mesh) and 23 s (512 k-points) on 4 vCPUs (AMD EPYC).", "r²SCAN single point, 2 runs (16 atoms, spin-polarised, light settings): 12 s (256 k-points) and 12 s (245 k-points) on 16 vCPUs (AMD EPYC).", "r²SCAN single point with band energies (8 atoms, 840 k-points, bands at 350 k-points, spin-polarised): 16 s on 16 vCPUs (AMD EPYC).", "Together these used 48 vCPU-minutes."]}}